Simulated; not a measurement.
{"formula": "Ti3InN", "space_group": "Pm-3m", "property": "relaxed structure and formation energy", "method": {"name": "r²SCAN", "program": "dft", "known_error": "On compounds other than oxides and halides in our tests, it missed measured formation enthalpies by 0.06 eV per atom and volumes by 1.6% on average."}, "notes": ["A learned potential took the relaxation's first steps, and DFT finished it. No distortion of lower symmetry was looked for, except any that an order of spins or orbitals brings, so the crystal may be unstable against one.", "The hull is built from a list of measured and predicted phases of these elements, in the same method. Most of those were relaxed by a learned potential and then loosely by DFT, which in a few left the potential's cell as it was.", "In our tests the cohesive energies of 22 transition metals missed by 0.4 eV per atom on average, and a compound carries its elements' errors in proportion.", "The states at the Fermi level are averaged over about 0.1 eV.", "The formation energy is relative to ω-Ti (lower in r²SCAN than its usual form), tetragonal In and N₂ molecules.", "A real form can lie above another if it is made at high pressure or temperature. DFT can also misrank two forms, as r²SCAN puts rutile above anatase, and hcp Co above bcc."], "caution": "Some of these results are doubtful; see the notes after them.", "structure": {"cell": {"a": 4.194}, "sites": [["Ti", "3c", 0, 0.5, 0.5], ["In", "1a", 0, 0, 0], ["N", "1b", 0.5, 0.5, 0.5]], "relaxed_in": "r²SCAN", "before_relaxation": {"source": "a calculated one from the Materials Project", "space_group": "Pm-3m", "cell": {"a": 4.188}, "sites": [["Ti", "3c", 0, 0.5, 0.5], ["In", "1a", 0, 0, 0], ["N", "1b", 0.5, 0.5, 0.5]]}}, "values": {"formation_energy_eV_per_atom": -0.976, "energy_above_hull_meV_per_atom": 28, "cohesive_energy_eV_per_atom": 5.22, "band_gap_eV": 0.0, "states_at_fermi_level_per_eV_per_atom": 0.43, "unenhanced_sommerfeld_coefficient_mJ_per_K2_per_mol_of_atoms": 1.0, "density_g_per_cm3": 6.13, "volume_Å3_per_atom": 14.75, "magnetic_order": "antiferromagnetic", "kind_of_order_is_decided_in_this_method": true, "net_moment_μB_per_formula_unit": 0.0, "dimensions_of_bonding": 3, "is_polar": false, "nearest_neighbours_Å": {"Ti–N": 2.1, "Ti–In": 2.97}, "neighbours": {"Ti": "2 N at 2.10 Å (180° apart), 8 Ti at 2.97 Å and 4 In at 2.97 Å", "In": "12 Ti at 2.97 Å [cuboctahedron]", "N": "6 Ti at 2.10 Å [NTi₆ octahedron]"}, "lowest_mixture_of_other_formulas": [{"formula": "Ti6In2N", "space_group": "P-3m1", "share_of_atoms": 0.45, "formation_energy_eV_per_atom": -0.662, "structure_is_by_analogy": true}, {"formula": "Ti2InN", "space_group": "P6_3/mmc", "share_of_atoms": 0.4, "formation_energy_eV_per_atom": -1.21, "structure_is_from": "the Materials Project"}, {"formula": "Ti2N", "space_group": "P4_2/mnm", "share_of_atoms": 0.15, "formation_energy_eV_per_atom": -1.458, "structure_is_from": "the Materials Project"}], "energy_above_that_mixture_meV_per_atom": 25}, "measured": ["Measured: density 6.15 g/cm³ (cubic, X-ray density)."], "notes_on_the_results": {"notes": ["The crystal lies 28 meV per atom above another structure of this formula, one from OQMD in space group Cmcm. That structure has a formation energy of −1.004 eV per atom and 15.0 Å³ per atom, and is listed with 10 atoms in its primitive cell. On its own mesh of k-points, that structure's gap is zero in r²SCAN.", "The relaxed crystal is itself among the listed phases, one from the Materials Project, and the Materials Project or the COD lists a sample in its space group.", "DFT often gives a metal weak moments that the real one lacks, so this one's may not be real.", "In its magnetic order, a distortion strains the crystal by up to 2.8% and shifts atoms by up to 0.02 Å, which is averaged out in the structure that is given. Before that averaging, 2/3 of Ti has 2 N at 2.13 Å and 1/3 has 2 N at 2.04 Å."]}, "run_times": {"relaxation_and_ground_state": ["r²SCAN single point, 12 runs: from 2 s (5 atoms, 686 k-points, light settings) to 65 s (10 atoms, 432 k-points, spin-polarised, light settings) on 4 vCPUs (AMD EPYC), summing to 5.7 min.", "r²SCAN single point (10 atoms, 864 k-points, spin-polarised): 36 s on 16 vCPUs (Intel Xeon).", "r²SCAN relaxation (5 atoms, 500 k-points, spin-polarised, 4 steps): 13 s on 4 vCPUs (AMD EPYC).", "r²SCAN relaxation, 4 runs (spin-polarised): from 15 s (5 atoms, 500 k-points, 4 steps) to 76 s (10 atoms, 864 k-points, 4 steps) on 16 vCPUs, summing to 3.4 min.", "r²SCAN relaxation, with its SCF unconverged (5 atoms, 500 k-points, spin-polarised): 29 s on 4 vCPUs (AMD EPYC).", "r²SCAN single point with band energies (10 atoms, 864 k-points, bands at 158 k-points, spin-polarised): 31 s on 16 vCPUs (AMD EPYC).", "Together these used 98 vCPU-minutes."]}}